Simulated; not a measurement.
{"formula": "NaRa2IrO6", "space_group": "Fm-3m", "property": "relaxed structure and formation energy", "method": {"name": "r²SCAN", "program": "The DFT code, and the DFT code for spin–orbit coupling, in r²SCAN's locally collinear form", "known_error": "On oxides and halides in our tests, it missed measured formation enthalpies by 0.07 eV per atom and volumes by 1% on average."}, "notes": ["A learned potential took the relaxation's first steps, and DFT finished it. No distortion of lower symmetry was looked for, except any that an order of spins or orbitals brings, so the crystal may be unstable against one.", "The values with spin–orbit coupling rest on a further run, with no atom moved and the spins started along c. All the others leave it out.", "The hull is built from a list of measured and predicted phases of these elements, in the same method. Most of those were relaxed by a learned potential and then loosely by DFT, which in a few left the potential's cell as it was.", "In our tests the cohesive energies of 22 transition metals missed by 0.4 eV per atom on average, and a compound carries its elements' errors in proportion.", "The states at the Fermi level are averaged over about 0.1 eV.", "The formation energy is relative to bcc Na, bcc Ra, fcc Ir and O₂ molecules.", "Our list of phases has no other structure of this formula, so none was compared.", "Nearly all the compounds of Ra from which the hull is built are copies of like elements' compounds, so a missing competing phase is likelier than usual.", "Radium has no stable isotope, so this crystal is radioactive.", "Without a U, r²SCAN can turn an insulating oxide or halide with moments into a metal.", "The magnetic orders were compared without spin–orbit coupling, which is strong on Ir, and can change which is lowest.", "r²SCAN can give a metal moments that are too large, or that the real one lacks, and can choose the wrong order."], "caution": "Some of these results are doubtful; see the notes after them.", "structure": {"cell": {"a": 8.406}, "sites": [["Na", "4a", 0, 0, 0], ["Ra", "8c", 0.25, 0.25, 0.25], ["Ir", "4b", 0.5, 0.5, 0.5], ["O", "24e", 0.2739, 0, 0]], "relaxed_in": "r²SCAN", "before_relaxation": {"source": "a guess, made by putting other elements into another crystal's structure, with its cell estimated from like compounds, by learned potentials and a fit to DFT's volumes", "space_group": "Fm-3m", "cell": {"a": 8.379}, "sites": [["Na", "4a", 0, 0, 0], ["Ra", "8c", 0.25, 0.25, 0.25], ["Ir", "4b", 0.5, 0.5, 0.5], ["O", "24e", 0.2701, 0, 0]]}}, "values": {"formation_energy_eV_per_atom": -1.935, "energy_above_hull_meV_per_atom": 0, "cohesive_energy_eV_per_atom": 4.75, "band_gap_eV": 0.0, "states_at_fermi_level_per_eV_per_atom": 0.45, "unenhanced_sommerfeld_coefficient_mJ_per_K2_per_mol_of_atoms": 1.07, "density_g_per_cm3": 8.53, "volume_Å3_per_atom": 14.85, "magnetic_order": "antiferromagnetic", "kind_of_order_is_decided_in_this_method": true, "net_moment_μB_per_formula_unit": 0.0, "formation_energy_with_spin_orbit_eV_per_atom": -1.944, "band_gap_with_spin_orbit_eV": 0.0, "states_at_fermi_level_with_spin_orbit_per_eV_per_atom": 0.39, "dimensions_of_bonding": 3, "is_polar": false, "nearest_neighbours_Å": {"Ir–O": 1.9, "Na–O": 2.3, "Ra–O": 2.98}, "neighbours": {"Na": "6 O at 2.30 Å [NaO₆ octahedron]", "Ra": "12 O at 2.98 Å [RaO₁₂ cuboctahedron]", "Ir": "6 O at 1.90 Å [IrO₆ octahedron]", "O": "1 Ir at 1.90 Å, 1 Na at 2.30 Å and 4 Ra at 2.98 Å"}, "shortest_distances_of_other_pairs_Å": {"Na–Ra": 3.64, "Ra–Ir": 3.64}, "lowest_mixture_of_other_formulas": [{"formula": "NaRa3Ir2O9", "space_group": "P6_3/mmc", "share_of_atoms": 0.643, "formation_energy_eV_per_atom": -1.922, "structure_is_by_analogy": true}, {"formula": "RaO2", "space_group": "I4/mmm", "share_of_atoms": 0.214, "formation_energy_eV_per_atom": -1.966, "structure_is_by_analogy": true}, {"formula": "Na4IrO5", "space_group": "P-1", "share_of_atoms": 0.143, "formation_energy_eV_per_atom": -1.471, "structure_is_by_analogy": true}], "energy_above_that_mixture_meV_per_atom": -68}, "notes_on_the_results": {"notes": ["Through its 6 O, Na shares faces with 8 Ra, and corners with 6 Ir. Through its 12 O, Ra shares faces with 4 Na, 6 Ra and 4 Ir, and corners with 12 Ra. Through its 6 O, Ir shares faces with 8 Ra, and corners with 6 Na.", "The relaxed crystal is itself among the listed phases, one built by analogy with a form of NaBa₂IrO₆.", "The Ir ions lie on a symmetry axis and, by a rough count from the net moment, may have their d level partly filled. Uniform strains that split it led to no clearly lower state, but no run started from a Jahn–Teller distortion that alternates from ion to ion. So r²SCAN could have missed a gap that needs such a distortion, or an order of the orbitals or charges.", "In its magnetic order, a distortion strains the crystal by up to 0.2% and shifts atoms by up to 0.01 Å, which is averaged out in the structure that is given.", "The spins' common axis was held where it started, and another may be lower in energy.", "With spin–orbit coupling, Ir's spin density can point many ways within each atom, and r²SCAN has no unique form for that. The run with it takes the locally collinear form, which follows the spin's direction at each point. The gap and Ir's spin can depend strongly on that choice, and on the code. The projected form, which is the DFT code's default and takes only the spin along one axis, tends to give narrower gaps, and the multicollinear form wider ones. None is known to be the most accurate. We haven't tested this form's energies or densities of states against another code."]}, "run_times": {"relaxation_and_ground_state": ["The learned potential PET-MAD, first guess at the structure, which DFT may not use (10 atoms): 14 s on 4 vCPUs (AMD EPYC).", "r²SCAN single point, 14 runs: from 6 s (10 atoms, 5×5×5 k-mesh, light settings) to 54 s (20 atoms, 64 k-points, spin-polarised, light settings) on 4 vCPUs (Intel Xeon), summing to 5.7 min.", "r²SCAN single point, 3 runs (20 atoms, spin-polarised): from 11 s (49 k-points, light settings) to 31 s (338 k-points) on 16 vCPUs, summing to 63 s.", "r²SCAN relaxation, 2 runs (spin-polarised): 37 s (10 atoms, 7×7×7 k-mesh, 5 steps) and 71 s (20 atoms, 196 k-points, 6 steps) on 16 vCPUs.", "r²SCAN single point with band energies (20 atoms, 338 k-points, bands at 98 k-points, spin-polarised): 81 s on 16 vCPUs (Intel Xeon).", "r²SCAN single point (20 atoms, 64 k-points, with the density of states on a finer mesh, spin-polarised): 27 s on 16 vCPUs (Intel Xeon).", "r²SCAN+SOC single point (20 atoms, 64 k-points, with the density of states on a finer mesh): 3.9 min on 16 vCPUs (Intel Xeon).", "Together these used 2.7 vCPU-hours."]}}